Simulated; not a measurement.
{"formula": "MoSeS", "space_group": "P-6m2", "property": "point defect", "of": {"defect": "S on Se's site"}, "method": {"name": "r²SCAN+rVV10 supercell at one k-point, searched from several starting structures in PBEsol, corrected for its size, and set against HSE06's band edges", "program": "VASP 6.6.1, with our DFT code for the band edges and the permittivity, and pydefect 0.10.1 for the correction", "known_error": "This sort of defect wasn't checked systematically, but donors' levels deeper than 0.1 eV were 0.4 eV from measured ones on average, and anion vacancies' 0.6 eV; formation energies were 0.5 eV off for Schottky and Frenkel pairs, nearly all in halides, and a like calculation of neutral oxygen vacancies was 0.8 eV off."}, "notes": ["Charges from +2 to −2 were calculated, in a supercell of 54 atoms whose images lie 9.7 Å apart. There, at one mean-value k-point, away from Γ, VASP relaxed 15 defect structures with PBEsol, and then, with r²SCAN+rVV10, the best at each charge that the defect held. A relaxation stops, often at its first step in the second functional, once it is predicted to gain under 4 meV more in the first or 8 meV in the second, and that gain is counted. One that runs out of steps may have up to 50 meV left. The size correction (after Kumagai and Oba) uses a static permittivity of 6.4 to 15.8 by axis.", "An electron that might trap itself beside it wasn't sought. Only the nearest neighbours are listed, so longer bonds may be left out."], "caution": "The crystal's structure or ground state is in some doubt; see the notes after the results.", "values": {"host_band_gap_eV": 0.99, "stable_charges": [0], "transition_levels": [], "formation_energy_with_fermi_level_at_valence_band_top_eV": {"0": -0.06}, "formation_energy_with_fermi_level_in_mid_gap_eV": -0.06, "growth_for_these_energies": {"favours_the_defect": "most", "chemical_potentials_from_elements_at_0_K_eV": {"S": -0.35, "Se": 0.0}, "in_equilibrium_with": ["the phases into which the crystal would decompose, in its place", "solid MoS₂ from the Materials Project", "solid Mo₃Se₄S₂ from our own calculations"]}}, "structure": {"cell": {"a": 3.237, "c": 12.766}, "sites": [["Mo", "1a", 0, 0, 0], ["Mo", "1d", "1/3", "2/3", 0.5], ["Se", "2g", 0, 0, 0.3683], ["S", "2h", "1/3", "2/3", 0.1204]], "relaxed_in": "r²SCAN+rVV10", "starting_structure": "a calculated one from the Alexandria database"}, "ground_state": {"method": "r²SCAN+rVV10", "program": "our DFT code", "energy_above_hull_meV_per_atom": 13, "magnetic_order": "none"}, "notes_on_the_results": {"notes": ["Aligned by the mean electrostatic potential, HSE06's valence-band top lies 0.25 eV below r²SCAN+rVV10's, and its conduction-band bottom 0.06 eV above r²SCAN+rVV10's, whose gap is 0.67 eV with the supercell's settings. Unless it is said below, a deep level stays put while those edges move, so its depth changes by that edge's shift.", "The defect is neutral at every Fermi level, with no level in the gap.", "At a charge of 0, it has 3 Mo at 2.39 Å, where Se had 3 Mo at 2.51 Å.", "These energies put the crystal 13 meV per atom above its competing phases of other formulas, which is within the functional's error, so it is taken as level with them, which narrows the chemical potentials' range or fixes them.", "When neutral it costs about nothing, so it mixes freely with the host.", "The remaining notes are on the crystal's structure and ground state.", "At its size, the gap in r²SCAN+rVV10 is typically 20 to 40% too narrow, by our tests, and can be under half the real one."]}, "run_times": {"this_property": ["Our DFT code, r²SCAN single point, 2 runs (6 atoms): 5 s (98 k-points) and 7 s (432 k-points) on 4 vCPUs (AMD EPYC).", "Our DFT code, r²SCAN single point with band energies, 3 runs (6 atoms): from 6 s (300 k-points, bands at 13 k-points) to 13 s (300 k-points, bands at 124 k-points) on 4 vCPUs (AMD EPYC), summing to 30 s.", "Our DFT code, HSE06 single point with band energies (6 atoms, 243 k-points, bands at 2 k-points): 40 s on 16 vCPUs (AMD EPYC).", "Our DFT code, HSE06 single point (6 atoms, 243 k-points): 28 s on 16 vCPUs (AMD EPYC).", "Our DFT code, r²SCAN DFPT Γ-point phonons, permittivity and Born charges with their ground state (6 atoms, 300 k-points, further k-points of its own for the field's response): 24 s on 16 vCPUs (AMD EPYC).", "pydefect, finite-size charge corrections, 12 runs: 2 to 3 s each on 4 vCPUs (AMD EPYC), summing to 26 s.", "Its runs, timed or not, include those on the perfect crystal, and any on an element, but not those behind its hull of competing phases."]}}